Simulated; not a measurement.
{"formula": "Pt4AuZn5", "space_group": "P4/mmm", "property": "optical response and colour of a metal", "method": {"name": "r²SCAN", "program": "dft", "known_error": "In our tests on 21 metals, its reflectance near 633 nm missed the measured one by 4 percentage points in the median, but by 19 to 28 in copper, TiN and AuAl₂, and in an earlier test by 38 in VN."}, "notes": ["The spectrum is that of independent particles, without local fields or spin–orbit coupling. The free electrons' damping isn't calculated, but taken as 0.1 eV. The transitions between bands are smeared by 0.1 eV, and their lifetimes, which would smooth peaks and dips, are left out.", "A reflectance is a flat surface's at normal incidence, and the colour is that of its mirror reflection in daylight. They and ε are means over polarisations. The film is free-standing and has that mean ε, and the sunlight is AM1.5G. The sphere is far smaller than the wavelength, and a value for a range is a mean over photon energy.", "The lowest plasmon is taken as the first energy at which ε₁ rises through zero with an ε₂ under 2, or under 5 if that zero is sharp. The strongest peak of energy loss can lie far higher. Over 8 eV ε₁ often grazes zero, so the plasmon can be many eV wide, and another zero could have counted. Its energy hasn't been tested against measurement."], "values": {"unscreened_plasma_energy_of_free_electrons_eV": 7.11, "least_unscreened_plasma_energy_over_polarisations_eV": 6.53, "polarisation_of_plasmon_and_onset": "along c", "lowest_plasmon_eV": 15.49, "interband_onset_eV": null, "reflectance_percent": {"450 nm": 48, "550 nm": 58, "633 nm": 64, "650 nm": 64}, "permittivity_at_633_nm": {"ε1": -8.3, "ε2": 12}, "interband_ε2": {"0.5 eV": 59, "0.75 eV": 25, "1 eV": 17, "1.25 eV": 19, "1.5 eV": 14, "2 eV": 11, "3 eV": 10, "5 eV": 6.4}, "plasmonic_quality_−ε1/ε2_at_633_nm": 0.68, "colour_CIELAB": {"L*": 81, "a*": 2, "b*": 9, "C*": 10}, "sunlight_absorbed_by_an_opaque_piece_percent": 31, "daylight_through_a_10_nm_film_percent": 36, "width_of_hyperbolic_range_eV": 0.0, "absorption_of_a_small_sphere_in_water_um2_per_um3": {"400 to 700 nm": 22, "700 to 1350 nm": 4.6}, "mean_interband_ε2_from_800_to_2500_nm": 24}, "structure": {"cell": {"a": 2.859, "c": 17.697}, "sites": [["Pt", "2g", 0, 0, 0.2055], ["Pt", "2g", 0, 0, 0.402], ["Au", "1a", 0, 0, 0], ["Zn", "1d", 0.5, 0.5, 0.5], ["Zn", "2h", 0.5, 0.5, 0.1098], ["Zn", "2h", 0.5, 0.5, 0.3046]], "relaxed_in": "r²SCAN", "starting_structure": "a calculated one from the Alexandria database"}, "ground_state": {"method": "r²SCAN", "program": "dft", "energy_above_hull_meV_per_atom": 4, "magnetic_order": "none"}, "notes_on_the_results": {"notes": ["The free electrons' plasma energy is 7.11 eV (6.5 across c and 8.1 along c). The plasmon is given for light polarised along c, where the crystal conducts best. That polarisation's ε₁ first rises through zero at 5.27 eV, but with an ε₂ of 5.5 that is too damped to count as a plasmon. The lowest zero that is sharp, or has little loss, is the plasmon at 15.49 eV.", "For light polarised along c, the ε₂ of the transitions between bands is already over 1 at 0.3 eV, the lowest energy that is looked at, so no onset is given. A clear window, in which it stays under 1 just above the plasmon, is looked for only where the plasmon lies under 5 eV.", "At 633 nm, by axis, ε is −4.5 + 14i across c and −16 + 8.6i along c. Depending on the polarisation, it reflects 55% across c and 80% along c, a contrast of 25 points.", "The absorption of a small sphere of it in water has no strong, clear peak between 0.5 and 5 eV, but rises to 61 μm² per μm³ by 5 eV. The sphere's plasmon needs ε₁ near −3.5 and a small ε₂.", "From 4.35 eV to 5.26 eV, ε₁ is negative for one polarisation and positive for another, and that is the widest of several such stretches. But to count as hyperbolic it has to be larger in size than ε₂ in both, and no such range is 0.05 eV wide. Within that stretch it comes nearest at 4.83 eV, where ε is 0.35 + 6.8i across c and −0.29 + 5.5i along c."]}, "run_times": {"this_property": ["r²SCAN single point with independent-particle optics (10 atoms, 484 k-points, 242-point k-mesh for the optics, 144 bands, k·p interpolation between the k-points): 98 s on 4 vCPUs (AMD EPYC)."]}}